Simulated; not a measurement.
{"formula": "LaAgSnSe3", "space_group": "P2_1/m", "property": "relaxed structure and formation energy", "method": {"name": "r²SCAN+rVV10", "program": "dft", "known_error": "On compounds with a large volume per atom in our tests, it missed measured formation enthalpies by 0.06 eV per atom and volumes by 1.7% on average. Its competing phases and elements may have used one too. Put on one zero, their energies agreed within 0.13 meV per atom in nine of ten, but about one magnetic run in fifty ended in another state."}, "notes": ["A learned potential took the relaxation's first steps, and DFT finished it. No distortion of lower symmetry was looked for, except any that an order of spins or orbitals brings, so the crystal may be unstable against one.", "The values with spin–orbit coupling rest on a further run, with no atom moved. All the others leave it out.", "The hull is built from a list of measured and predicted phases of these elements, in the same method. Most of those were relaxed by a learned potential and then loosely by DFT, which in a few left the potential's cell as it was.", "In our tests the cohesive energies of 22 transition metals missed by 0.4 eV per atom on average, and a compound carries its elements' errors in proportion.", "A label such as Se1 counts that element's sites, in the structure's order.", "Our list of phases has no other structure of this formula, so none was compared.", "r²SCAN+rVV10 puts Cu's and Ag's filled d levels too high, so such a compound's gap is typically 0.6 to 1.1 eV too narrow, and can close."], "values": {"formation_energy_eV_per_atom": -1.118, "energy_above_hull_meV_per_atom": 82, "cohesive_energy_eV_per_atom": 4.28, "band_gap_eV": 1.37, "gap_is_direct": false, "least_direct_gap_eV": 1.56, "density_g_per_cm3": 6.23, "volume_Å3_per_atom": 26.76, "magnetic_order": "none", "formation_energy_with_spin_orbit_eV_per_atom": -1.114, "band_gap_with_spin_orbit_eV": 1.35, "least_direct_gap_with_spin_orbit_eV": 1.54, "dimensions_of_bonding": 3, "is_polar": false, "nearest_neighbours_Å": {"Ag–Se": 2.7, "Sn–Se": 2.8, "La–Se": 3.07}, "neighbours": {"Ag": "4 Se (1 at 2.70, 2 at 2.71 and 1 at 2.83 Å), 2 Ag at 2.84 Å, 2 Sn at 3.50 Å and 1 La at 3.50 Å", "La": "7 Se at 3.07 to 3.17 Å and 1 Ag at 3.50 Å", "Sn": "6 Se at 2.80 to 3.26 Å and 2 Ag at 3.50 Å [SnSe₆ octahedron, uneven bonds, angles 85 to 94°]", "Se1": "1 Ag at 2.70 Å, 2 Sn at 3.03 Å and 3 La (2 at 3.09 and 1 at 3.17 Å)", "Se2": "3 Sn (1 at 2.80 and 2 at 2.99 Å) and 2 La at 3.08 Å", "Se3": "3 Ag (2 at 2.71 and 1 at 2.83 Å), 2 La at 3.07 Å and 1 Sn at 3.26 Å"}, "lowest_mixture_of_other_formulas": [{"formula": "La3AgSnSe7", "space_group": "P6_3", "share_of_atoms": 0.667, "formation_energy_eV_per_atom": -1.641, "structure_is_from": "the Materials Project"}, {"formula": "SnSe", "space_group": "Pnma", "share_of_atoms": 0.222, "formation_energy_eV_per_atom": -0.478, "structure_is_from": "the Materials Project"}, {"formula": "Ag", "share_of_atoms": 0.111}], "energy_above_that_mixture_meV_per_atom": 82}, "structure": {"cell": {"a": 8.651, "b": 4.12, "c": 9.221, "beta": 102.32}, "sites": [["Ag", "2e", 0.0921, 0.25, 0.0822], ["La", "2e", 0.1768, 0.25, 0.7271], ["Sn", "2e", 0.663, 0.25, 0.6589], ["Se", "2e", 0.0909, 0.25, 0.3749], ["Se", "2e", 0.5882, 0.25, 0.3481], ["Se", "2e", 0.7578, 0.25, 0.0211]], "relaxed_in": "r²SCAN+rVV10", "before_relaxation": {"source": "a calculated one from the Alexandria database", "space_group": "P2_1/m", "cell": {"a": 8.768, "b": 4.149, "c": 9.304, "beta": 100.5}, "sites": [["Ag", "2e", 0.0928, 0.25, 0.083], ["La", "2e", 0.1689, 0.25, 0.724], ["Sn", "2e", 0.659, 0.25, 0.661], ["Se", "2e", 0.0938, 0.25, 0.3752], ["Se", "2e", 0.5966, 0.25, 0.3532], ["Se", "2e", 0.7629, 0.25, 0.0285]]}}, "notes_on_the_results": {"notes": ["Through its 4 Se, Ag shares edges with 2 Ag, 3 La and 2 Sn, and corners with 2 Ag (Ag–Se–Ag 99°), 3 La and 1 Sn. Through its 7 Se, La shares faces with 2 La, edges with 3 Ag, 2 La and 4 Sn, and corners with 3 Ag and 6 Sn. Through its 6 Se, Sn shares edges with 2 Ag, 4 La and 4 Sn, and corners with 1 Ag and 6 La.", "The formation energy is relative to fcc Ag, double hcp La, grey Sn and trigonal Se.", "No moments survive from a start with parallel spins.", "The band gap is indirect, from the zone-boundary point k = (0.5, 0, −0.5) to a point near k = (0.07, 0, −0.1). The least direct gap lies at the zone-boundary point k = (0.5, 0, −0.5). Here k is in the reciprocal axes of the conventional cell."]}, "run_times": {"relaxation_and_ground_state": ["The learned potential PET-MAD, first guess at the structure, which DFT may not use (12 atoms): 15 s on 4 vCPUs (AMD EPYC).", "r²SCAN+rVV10 single point, 2 runs (12 atoms): 13 s (24 k-points) and 29 s (36 k-points, spin-polarised) on 4 vCPUs (AMD EPYC).", "r²SCAN+rVV10 single point (12 atoms, 120 k-points): 14 s on 16 vCPUs (AMD EPYC).", "r²SCAN+rVV10 relaxation (12 atoms, 36 k-points, 9 steps): 13 s on 16 vCPUs (AMD EPYC).", "r²SCAN+rVV10 single point with band energies (12 atoms, 36 k-points, bands at 86 k-points): 13 s on 16 vCPUs (AMD EPYC).", "r²SCAN+rVV10 single point with band energies, 2 runs (12 atoms, 36 k-points, bands at 10 k-points): 19 to 21 s each on 4 vCPUs (AMD EPYC).", "r²SCAN+rVV10+SOC single point with band energies (12 atoms, 24 k-points, bands at 13 k-points): 20 s on 16 vCPUs (AMD EPYC).", "Together these used 22 vCPU-minutes."]}}